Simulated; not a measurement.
{"formula": "Sr2PtGe3", "space_group": "Pmm2", "property": "electric field gradients and quadrupole couplings", "method": {"name": "r²SCAN", "program": "dft", "known_error": "These runs use's own PAW data, which differ from the ground state's."}, "notes": ["The gradients are for atoms at rest. Vzz is the tensor's principal value of largest size. A coupling is the size of eQVzz/h, for the isotope's tabulated quadrupole moment Q (Stone, IAEA, INDC(NDS)-0833, 2021). A site's number counts its element's sites in the structure's order.", "Spin–orbit coupling is left out, which can move the gradients at and beside Pt. In our tests it moved some heavy elements' by next to nothing, and Bi's in Bi₂Se₃ by over half.", "We haven't compared a gradient at Pt with measurement, so the known error doesn't cover it."], "caution": "Some of these results are doubtful; see the notes after them.", "structure": {"cell": {"a": 4.249, "b": 4.664, "c": 7.493}, "sites": [["Sr", "1a", 0, 0, 0], ["Sr", "1c", 0.5, 0, 0.4887], ["Pt", "1b", 0, 0.5, 0.3237], ["Ge", "1b", 0, 0.5, 0.6496], ["Ge", "1d", 0.5, 0.5, 0.1691], ["Ge", "1d", 0.5, 0.5, 0.8358]], "relaxed_in": "r²SCAN", "starting_structure": "a calculated one, made by putting other elements into a structure from the Materials Project or the Crystallography Open Database and relaxing it with the learned potential PET-OMat"}, "values": {"sites": {"Sr1": {"Vzz_1e21_V_per_m2": 1.8, "asymmetry": 0.34, "isotope": "87Sr", "quadrupole_coupling_size_MHz": 13.3, "highest_NQR_line_MHz": 2.19}, "Sr2": {"Vzz_1e21_V_per_m2": 2.76, "asymmetry": 0.48, "isotope": "87Sr", "quadrupole_coupling_size_MHz": 20.3, "highest_NQR_line_MHz": 3.33}, "Pt": {"Vzz_1e21_V_per_m2": 21.2, "asymmetry": 0.32, "Vzz_axis": "along b"}, "Ge1": {"Vzz_1e21_V_per_m2": 9.34, "asymmetry": 0.15, "isotope": "73Ge", "quadrupole_coupling_size_MHz": 44.3, "highest_NQR_line_MHz": 7.36}, "Ge2": {"Vzz_1e21_V_per_m2": 7.54, "asymmetry": 0.96, "isotope": "73Ge", "quadrupole_coupling_size_MHz": 35.7, "highest_NQR_line_MHz": 5.48}, "Ge3": {"Vzz_1e21_V_per_m2": -7.4, "asymmetry": 0.49, "isotope": "73Ge", "quadrupole_coupling_size_MHz": 35.1, "highest_NQR_line_MHz": 5.73}}}, "ground_state": {"method": "r²SCAN", "program": "dft", "energy_above_hull_meV_per_atom": 30, "magnetic_order": "none"}, "notes_on_the_results": {"notes": ["By Löwdin's projections in the DFT code, Pt's d orbitals hold 9.05 electrons, and dxy + dx²−y² − (dxz + dyz)/2 − dz² is −0.15, with z along the axis of Vzz. These counts move charge from anions to cations, so they compare only between sites with like neighbours, and to about 0.03 electron. A positive imbalance makes Vzz more positive, but uneven p orbitals, which aren't counted, often outweigh it.", "The gradient at Pt is what is left of large parts that cancel.", "At Sr1, Sr2, Ge1, Ge2 and Ge3, a coarser mesh of k-points may change the gradient by up to a quarter, or by 0.04 × 10²¹ V/m² where it is small.", "Where the asymmetry is near 1, Vzz's sign and axis say little.", "The remaining notes are on the crystal's structure and ground state.", "The crystal lies 30 meV per atom above another structure of this formula, one from Alexandria in space group Fmmm."]}, "run_times": {"this_property": ["r²SCAN single point with electric field gradients (6 atoms, 2,704 k-points): 3.0 min on 4 vCPUs (Intel Xeon).", "r²SCAN single point with electric field gradients on a coarser k-mesh as a check (6 atoms, 1,320 k-points): 57 s on 4 vCPUs (Intel Xeon).", "r²SCAN single point (6 atoms, 630 k-points): 33 s on 4 vCPUs (AMD EPYC).", "Together these used 18 vCPU-minutes."]}}